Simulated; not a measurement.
{"formula": "Ti2NbFe", "space_group": "P4/mmm", "property": "magnetic ground state among collinear orders", "method": {"name": "r²SCAN", "program": "dft", "known_error": "On metals of V to Ni other than oxides and halides in our tests, it told rightly whether a magnet has a net moment or is an antiferromagnet in 82 of 96, made strong magnets' net moments 14% too large on average, and gave moments to 13 of 22 that have no magnetic order. Its competing phases and elements may have used any of our builds. Put on one zero, their energies agreed within 0.13 meV per atom in nine of ten, but about one magnetic run in fifty ended in another state."}, "notes": ["The moments are spins alone, and a site's is that within a sphere whose radius is about 0.4 of its atom's shortest bond.", "The polarisation is averaged over about 0.1 eV.", "Moments that are too large can reverse the polarisation's sign, as they do in iron.", "r²SCAN puts the magnetic metals Cr, Fe and Co too low in energy beside many of their compounds, so one that has been made can seem unstable, most of all where that element is among its competing phases.", "In our tests r²SCAN made most magnetic metals' net moments too large, a few by over half. A weak moment can be several times too large, and even a large one may not be real."], "caution": "Some of these results are doubtful; see the notes after them.", "structure": {"cell": {"a": 2.996, "c": 6.853}, "sites": [["Ti", "2g", 0, 0, 0.2894], ["Nb", "1c", 0.5, 0.5, 0], ["Fe", "1d", 0.5, 0.5, 0.5]], "relaxed_in": "r²SCAN", "starting_structure": "a calculated one from the Alexandria database"}, "values": {"magnetic_order": "ferrimagnetic", "kind_of_order_is_decided_in_this_method": true, "net_moment_μB_per_formula_unit": 0.27, "magnetisation_T": 0.052, "site_moments_μB": {"Ti": -0.34, "Fe": 1.33}, "spin_polarisation_at_fermi_level_percent": 13, "list_of_orders": [{"order": "parallel spins on Fe", "energy_meV_per_magnetic_atom": 0}, {"order": "spins opposed in none of the Fe–Fe pairs at 2.99 Å, none at 4.23 Å and all at 6.86 Å", "energy_meV_per_magnetic_atom": 14.6}, {"order": "spins opposed in 1/4 of the Fe–Fe pairs at 2.99 Å, half at 4.23 Å and none at 6.86 Å (1.0 μB on Fe)", "energy_meV_per_magnetic_atom": 25}, {"order": "spins opposed in half of the Fe–Fe pairs at 2.99 Å, all at 4.23 Å and none at 6.86 Å (0.8 μB on Fe)", "energy_meV_per_magnetic_atom": 37}]}, "ground_state": {"method": "r²SCAN", "program": "dft", "energy_above_hull_meV_per_atom": 48}, "notes_on_the_results": {"notes": ["By their coarse meshes of k-points, the list's energies can be several meV off.", "The sites' moments are largely cancelled by an opposed spin that is spread over the other atoms and between them.", "This is the lowest state found from 14 collinear starts. The list's distances and energies, per Fe, are from rougher runs with fewer k-points, on the structure relaxed from parallel spins. With the two compared states relaxed and with the full k-points, the best other state whose large spins aren't parallel lies 11.2 meV per Fe higher. The list leaves out further states, from +40 up."]}}